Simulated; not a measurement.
{"formula": "Rh", "space_group": "Fm-3m", "property": "the elastic constants, and the bulk, shear and Young's moduli", "method": {"name": "small strains, starting from the crystal as relaxed in r²SCAN", "program": "VASP 6.6.1", "run_in": "r²SCAN", "as_run": ["VASP strained the relaxed crystal, in r²SCAN."], "in_general": "The cell is strained slightly along each independent direction, its atoms are relaxed, and the elastic constants are read from the stresses, in the ground state's own method and magnetic order. The moduli are Hill's means for a dense polycrystal at 0 K. They say how a perfect crystal gives at first, and nothing of when it yields or breaks. Our DFT code, VASP or ABINIT gives the forces and stresses, and our own scripts fit the constants to them. Outside our DFT code they also relax the atoms, and they correct VASP's stress for its cutoff."}, "notes": ["VASP strained the relaxed crystal, in r²SCAN."], "structure": {"cell": {"a": 3.801}, "sites": [["Rh", "4a", 0, 0, 0]], "relaxed_in": "r²SCAN", "starting_structure": "a measured one from the Crystallography Open Database"}, "values": {"bulk_modulus_in_GPa": 282, "shear_modulus_in_GPa": 162, "Young's_modulus_in_GPa": 408}, "notes_on_the_results": {"notes": ["Elastic constants in GPa (atoms relaxed under strains of about 2%): C₁₁ = 445, C₁₂ = 200, C₄₄ = 195.", "A polycrystal, by Hill's mean: bulk modulus 282 GPa, shear modulus 162 GPa, Young's modulus 408 GPa, Poisson's ratio 0.26."]}, "run_times": {"this_calculation": ["The learned potential PET-OMat, finite-difference Hessian to precondition DFT's relaxation, 2 runs (1 atom): 1 to 2 s each on 4 vCPUs (Intel Xeon).", "VASP, r²SCAN relaxation in a fixed cell for the elastic constants, 2 runs (1 atom, 30×30×30 k-mesh, 1 step): 2.4 to 2.6 min each on 16 vCPUs (Intel Xeon).", "Together these used 81 vCPU-minutes."]}}